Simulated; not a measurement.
{"formula": "KNaCd3O4", "space_group": "Cm", "property": "band gap", "method": {"name": "HSE06, without phonons or spin–orbit coupling, but for the values that name the coupling", "program": "dft", "known_error": "In our tests on 31 oxides and halides of Zn, Cd, Ga, In, Ge, Sn or Sb, HSE06's gap was nearly always narrower than the measured one, by 0.55 eV on average."}, "structure": {"cell": {"a": 12.471, "b": 3.63, "c": 9.003, "beta": 132.45}, "sites": [["K", "2a", 0, 0, 0], ["Na", "2a", 0.1897, 0, 0.8315], ["Cd", "2a", 0.3976, 0, 0.5898], ["Cd", "2a", 0.6371, 0, 0.4558], ["Cd", "2a", 0.8221, 0, 0.186], ["O", "2a", 0.2391, 0, 0.6358], ["O", "2a", 0.4168, 0, 0.1686], ["O", "2a", 0.6056, 0, 0.8822], ["O", "2a", 0.7958, 0, 0.3999]], "relaxed_in": "r²SCAN", "starting_structure": "a calculated one, made by putting other elements into a structure from the Materials Project or the Crystallography Open Database and relaxing it with the learned potential PET-OMat"}, "values": {"band_gap_eV": 1.73, "gap_type": "direct", "valence_top_at": "Γ", "conduction_bottom_at": "Γ", "least_direct_gap_eV": 1.73, "band_gap_with_spin_orbit_eV": 1.73}, "ground_state": {"method": "r²SCAN", "program": "dft", "energy_above_hull_meV_per_atom": 19, "band_gap_eV": 0.83, "magnetic_order": "none"}, "notes_on_the_results": {"notes": ["Spin–orbit coupling doesn't change the gap in r²SCAN on this structure, and so is taken not to change HSE06's."]}, "run_times": {"this_property": ["HSE06 single point with band energies (9 atoms, 120 k-points, bands at 3 k-points): 24 s on 16 vCPUs (AMD EPYC).", "r²SCAN+SOC single point with band energies (9 atoms, 120 k-points, with a search for the band edges over many further k-points): 33 s on 16 vCPUs (Intel Xeon).", "Together these used 15 vCPU-minutes.", "Of these, the runs added for a study of the band edges with spin–orbit coupling (methods run: r²SCAN+SOC) used 8.8 vCPU-minutes.", "A calculation may also rest on runs that weren't added for it."]}}